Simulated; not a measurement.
{"formula": "Zr2ZnN", "space_group": "Cmcm", "property": "orbital make-up of the electronic states", "method": {"name": "r²SCAN, with Löwdin's projections of the states", "program": "our DFT code", "known_error": "In our tests on 61 crystals, our DFT code and VASP agreed within 0.05 eV on a centre and 1 point on a share nine times in ten, but another choice of orbitals often changes a share by 10 to 60% of itself, and typically moves a centre by 0.1 eV, or by 0.3 for an early metal's d and 0.7 for a metal's p."}, "notes": ["Our DFT code projects the states on free atoms' orbitals, made orthogonal by Löwdin's method, and our own script averages over energy, so counts and shares are approximate.", "A shell's centre is the mean energy of the middle 80% of its filled states, over all its element's atoms, and its marks are the means around their 10% and 90% points. Its count includes its share of the bonds, so a formally empty shell has one too.", "What a shell has below the lowest energy that is counted, as in the 2s bands of N, O and F, is left out, so its count can be short.", "In our tests against measurement (in arXiv:1505.05245 and arXiv:2007.11150), r²SCAN put the d states of Zn and Cd 1.6 to 3.2 eV too high.", "Energies are from the Fermi level, and states are counted down to −12 eV, or −17 for Zn 3d. A shell may have gaps between its marks, so its centre is a mean and needn't be a level. Weight in a distant band can pull a mark far out, and the centre too.", "Densities of states are of both spins, and are converged to about 5%, except beside narrow peaks and in dips. Those at the Fermi level are averaged over about 0.1 eV, so beside a steep edge they take in its tail.", "The rest of the states lies in shells that aren't named, such as most elements' outer s, or in no orbital, as between the atoms. Most metals' empty p shells aren't projected on, so their neighbours' counts and shares take in part of that weight."], "structure": {"cell": {"a": 3.282, "b": 17.129, "c": 4.44}, "sites": [["Zr", "4c", 0, 0.106, 0.25], ["Zr", "4c", 0, 0.2902, 0.25], ["Zn", "4c", 0, 0.461, 0.25], ["N", "4c", 0, 0.6975, 0.25]], "relaxed_in": "r²SCAN", "starting_structure": "a calculated one, made by putting other elements into a structure from the Materials Project or the Crystallography Open Database and relaxing it with the learned potential PET-OMat"}, "values": {"filled_shells": {"Zr 4d": {"electrons_per_atom": 2.9, "centre_eV": -2.61, "lower_mark_eV": -5.9, "upper_mark_eV": -0.5}, "Zn 3d": {"electrons_per_atom": 9.9, "centre_eV": -7.23, "lower_mark_eV": -7.6, "upper_mark_eV": -6.9}, "N 2p": {"electrons_per_atom": 4.1, "centre_eV": -5.22, "lower_mark_eV": -6.3, "upper_mark_eV": -3.9}}, "states_at_the_fermi_level_per_eV_per_atom": 0.48, "mean_states_per_eV_per_atom_in_ranges_from_the_fermi_level": {"−1.5 to 0 eV": 0.53, "−0.3 to 0 eV": 0.42, "0 to 0.3 eV": 0.43, "0 to 1.5 eV": 0.48}, "shares_at_the_fermi_level_percent": {"Zr 4d": 81, "N 2p": 3, "Zn 3d": 1, "the rest": 14}, "states_at_the_fermi_level_per_eV_per_atom_of_its_element": {"Zr 4d": 0.78, "Zn 3d": 0.021, "N 2p": 0.066}}, "ground_state": {"method": "r²SCAN", "program": "our DFT code", "energy_above_hull_meV_per_atom": 27, "magnetic_order": "none"}, "notes_on_the_results": {"notes": ["Within 1.5 eV of the Fermi level the density of states, per eV and atom and averaged over about 0.1 eV, is highest (0.77) at −1.40 eV. It stays above half of that from −2.08 to −0.58 eV. Within 1.5 eV of the Fermi level it is lowest (0.35) at −0.35 eV."]}, "run_times": {"this_property": ["Our DFT code, r²SCAN single point with density of states (8 atoms, 968 k-points, 6,000-point k-mesh for the density of states): 32 s on 16 vCPUs (AMD EPYC)."]}}